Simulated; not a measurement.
{"formula": "Tl3Mg2US6", "space_group": "C2/m", "property": "effective masses", "method": {"name": "r²SCAN without spin–orbit coupling or phonons, as the bare bands' conductivity masses, averaged over each edge's carriers at 300 K", "program": "The DFT code and BoltzTraP2 26.3.1"}, "notes": ["A carrier's mass is the harmonic mean over directions.", "The distance to the next band is the least at one k-point, among the states within 0.1 eV of the edge.", "The moments are held in their order, which a real crystal may have lost at 300 K. Another order, even of nearly the same energy, can halve or double a heavy mass.", "Values are capped at 50 mₑ. A heavier mass is only rough, and the interpolation's noise can make it far too light.", "In reality an actinide's 5f bands are much changed by spin–orbit coupling and by correlation, which are left out, so the figures for any edge that is made of them are only a rough guide.", "The remaining notes are on the crystal's structure and ground state.", "A partly filled 5f shell has several states in r²SCAN, and a calculation can end in one that is up to 0.1 eV per atom above the lowest, with another gap and another ranking of the magnetic orders.", "The ground state's moments on uranium are the spins alone, without the orbital moments that spin–orbit coupling brings. The real moments on uranium, and their order, may be quite different, or they may vanish.", "r²SCAN puts the filled 5f levels of uranium too high and the empty ones too low, so the real gap may be much wider than r²SCAN's.", "With spin–orbit coupling a gap in r²SCAN is usually too narrow, so it needn't be nearer the real one than the gap without.", "r²SCAN can choose the wrong magnetic order, or give one to a crystal that really has none."], "caution": "Some of these results are doubtful; see the notes after them.", "structure": {"cell": {"a": 6.658, "b": 11.537, "c": 7.83, "beta": 106.38}, "sites": [["Tl", "2a", 0, 0, 0], ["Tl", "4g", 0, 0.3319, 0], ["Mg", "4h", 0, 0.1666, 0.5], ["U", "2d", 0, 0.5, 0.5], ["S", "4i", 0.2339, 0, 0.6933], ["S", "8j", 0.2291, 0.3349, 0.6911]], "relaxed_in": "r²SCAN", "starting_structure": "a calculated one from the Alexandria database"}, "values": {"electron_mass_mₑ": 4.3, "electron_masses_by_direction_mₑ": {"along a": 2.7, "along b": 3.4, "normal to the ab plane": 27}, "electron_density_of_states_mass_mₑ": 5.4, "effective_density_of_conduction_states_at_300_K_per_cm3": 3.1e+20, "distance_to_the_next_conduction_band_of_its_spin_eV": 0.01, "hole_mass_mₑ": "over 50", "hole_masses_by_direction_mₑ": {"along b": "over 50", "normal to the bc plane": "over 50", "along c": "over 50"}, "hole_density_of_states_mass_mₑ": 22, "effective_density_of_valence_states_at_300_K_per_cm3": 2.7e+21, "distance_to_the_next_valence_band_of_its_spin_eV": 0.15}, "ground_state": {"method": "r²SCAN", "program": "dft", "energy_above_hull_meV_per_atom": 0, "magnetic_order": "antiferromagnetic"}, "notes_on_the_results": {"notes": ["Holes: 930 mₑ along b, 970 normal to the bc plane and 1300 along c, with a harmonic mean of 1000. Their density-of-states mass, with all bands and valleys, is 22.4 mₑ. At the edge's own wavevector, the next band of its spin lies 0.42 eV lower. Among the states within 0.1 eV of the edge, that vertical distance falls to about 0.15 eV.", "HSE06 puts a band edge in another valley, so the masses may differ from these.", "The magnetic cell is twice as large as the crystal's primitive cell. That folds the bands, so the next band can be the same one, brought from another wavevector."], "on_the_method": {"known_error": "We have no test on magnets or on bands as narrow as its electrons' and holes', whose masses depend strongly on the functional, and whose real carriers often hop as small polarons."}}, "run_times": {"this_property": ["r²SCAN single point with band energies, 5 runs (24 atoms, 80 k-points, spin-polarised): from 63 s (bands at 39 k-points) to 3.9 min (bands at 320 k-points) on 16 vCPUs (Intel Xeon), summing to 13 min.", "BoltzTraP2, band interpolation and Boltzmann transport (24 atoms, 24 bands, 386 irreducible k-points): 7 s on 4 vCPUs (Intel Xeon).", "Together these used 3.5 vCPU-hours."]}}